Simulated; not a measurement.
{"what": "The least recoil energy that knocks Ga off a surface, as in sputtering and in the ion step of plasma atomic layer etching", "surface": "bare amorphous InGaZnO₄, then modified (added HCl: 9 in the cell, or 7.7 per nm²)", "kick": "It's given to the Ga atom, along the outward normal.", "series": "Other records change the material, its ending, the modifier, its coverage, the kicked atoms or the angle.", "method": "Born–Oppenheimer molecular dynamics in plane-wave PAW DFT, with r²SCAN in VASP, a cutoff of 400 eV and no dipole correction. It has Γ alone, Gaussian smearing of 0.08 eV, whose free energy it follows, and the PAW files Cl, Ga_d, H, In_d, O and Zn.", "search": "The kicked atoms are given one common velocity, and the rest start still, at 0 K. Velocity Verlet moves them on VASP's forces, with no thermostat and a time step that keeps each move under about 0.1 Å. As bonds stretch, the electrons are solved again from spin-polarised starts, and a lower state is taken. A trial near the threshold then goes back to about where that state became the lower. The energy that it still gains is added to the outward motion of the kicked atoms and their ligands. A trial ends once the leading atom has turned back, or has come clear, with whatever it carries, by 2.5 Å more than the covalent radii's sum and at least 4 Å, or by 0.8 Å less once it's over the whole slab and pulled by under 0.2 eV/Å. One that does neither in 1.6 ps or 700 steps, or that nears the slab's next image, counts as not leaving. One that is clear counts as leaving if it has energy to spare. That is its kinetic energy along the normal, less the binding that remains and the numerical drift of the total energy, of which a hot molecule, or one with atoms that weren't kicked, is charged only its rise's share. The binding comes from the slab and the fragment calculated apart, each neutral and as it stands. Kicks are tried until one that takes it off and one that doesn't lie within 6%. That assumes that a stronger kick never does less, which can fail where the atom runs into others or can take them with it.", "limits": "This is one site and one direction, and counts only the first flight. What leaves is taken to be neutral, and the electrons stay in their lowest state that was found. Their total spin is free to change, which a real flight may be too quick for, and would then cost more. There are no vibrations, which would spread the threshold, and no spin–orbit coupling, which would lower it for a heavy open-shell atom. It isn't the ion energy at which sputtering begins, since an ion passes on only part of its energy, and that has to be turned outwards.", "check_against_measurements": "Three thresholds in r²SCAN were checked against electron-beam damage. A threshold's largest part is the energy to free an atom, which was checked by 24 elements' cohesive energies, without zero-point or spin–orbit terms. In r²SCAN those are a mean of 0.36 eV (6%) off, and the differences between elements 0.51 eV (25%), of which 94% have the right sign. The three thresholds meet the marks that were set beforehand, and those differences miss theirs, of 20%. Neither check has a surface of this sort, so it's unchecked.", "slab": "Ga₁₂In₁₂Zn₁₂Cl₉H₁₅O₅₁, over 116 Å². The slab was cut from a glass that the learned potential PET-MAD-S 1.6 quenched from the melt, and that r²SCAN+rVV10 relaxed to zero stress. Its lower part is held, and carries three split water molecules. That potential placed the water, and annealed the slab, and r²SCAN+rVV10 then chose among several forms. Of the surface before its modification: This is one patch of 1.2 nm² of one glass, whose sites differ from each other and from other patches'. The modified layer is the lowest, in r²SCAN+rVV10 in our DFT code, of those that learned potentials proposed after 10,610 trial structures. A plasma leaves a layer that is less ordered, and often thicker. Its lattice is r²SCAN+rVV10's, from our DFT code. Its free atoms were relaxed in r²SCAN in VASP, to a largest force of 0.03 eV/Å.", "threshold_in_r²SCAN": {"no_threshold": "The search was stopped unfinished, for want of computing time. A kick of 14.5 eV took the Ga off, as GaCl. The threshold may be much lower."}, "the_kicked_atoms": {"about": "In r²SCAN, before the kick. Bonds are judged by distance, up to 1.25 times the covalent radii's sum, but none is counted between a compound's cations, and only one for an H on a non-metal. Bader's charges scatter by about 0.1 e between like atoms.", "kicked_mass_Da": 69.7, "depth_of_the_Ga_under_the_highest_atom_Å": 4.11, "bonds_to_the_rest_Å": {"Ga–O": [1.85, 1.88, 1.98], "Ga–Cl": [2.26, 2.36]}, "in_the_way": "Going straight, a kicked Ga would pass 1.55 Å from O 74. They're 1.88 Å apart at rest, and their covalent radii sum to 1.88. So it probably has to squeeze past, and the threshold may not be a measure of its bonds alone.", "Bader_charges_e": {"the_kicked_Ga": 1.82, "mean_of_the_atoms_that_hold_it": {"Cl": -0.62, "O": -1.28}}, "the_slab's_gap_on_these_k_points_eV": 2.36}, "frozen_removal_energy": {"about": "The energy to take the kicked atoms far away with every atom frozen, theirs and the slab's, as single points on the r²SCAN structure. The slab and the free atoms are each neutral, and each the lowest that a few starting spins led to. The other methods start from r²SCAN's electronic states, and only rVV10 has long-range dispersion. Nothing relaxes, so it's more than a desorption energy.", "eV": {"r²SCAN": 12.43, "r²SCAN+rVV10": 12.66, "PBEsol": 12.37, "RPBE": 10.6, "HSE06": 12.75}, "the_methods": "agree that it costs energy", "spread_eV": 2.15, "spread_%_of_r²SCAN's": 17.3, "moments_in_r²SCAN_μB": {"free Ga": 1, "the slab that is left": 3.0}}, "trials_in_r²SCAN": [{"kick_eV": 14.5, "outcome": "GaCl leaves", "after_fs": 384, "steps_calculated": 284, "highest_rise_Å": 8.5, "binding_that_remains_eV": -0.05, "spare_eV": 1.09, "gained_by_changes_of_spin_state_eV": 0.01, "drift_of_the_total_energy_%_of_the_kick": 3.3}, {"kick_eV": 15.39, "outcome": "GaCl(OH) leaves", "after_fs": 328, "steps_calculated": 258, "highest_rise_Å": 7.7, "kinetic_energy_along_the_normal_eV": 1.88, "binding_that_remains_eV": 0.04, "spare_eV": 1.72, "gained_by_changes_of_spin_state_eV": 0.02, "drift_of_the_total_energy_%_of_the_kick": 2.3}, {"kick_eV": 17.7, "outcome": "Ga(OH) leaves", "after_fs": 164, "steps_calculated": 139, "highest_rise_Å": 6.44, "kinetic_energy_along_the_normal_eV": 3.86, "binding_that_remains_eV": 0.26, "spare_eV": 3.46, "gained_by_changes_of_spin_state_eV": 0.02, "drift_of_the_total_energy_%_of_the_kick": 1.6}], "the_slowest_flight_that_left": {"about": "In r²SCAN, after the kick of 14.5 eV. The rise, the kinetic energy and the pull are along the normal, for the centre of mass of the kicked atoms with any ligands that hung on them, less any that have broken away. Their moment is that within the PAW spheres, which hold only part of it.", "columns": ["fs", "rise_Å", "kinetic_energy_eV", "the_cell's_potential_energy_eV", "pull_back_eV_per_Å", "moment_μB"], "rows": [[8.59, 0.53, 12.35, 1.96, 6.29, 0.0], [17.59, 1.02, 9.69, 3.51, 4.24, 0.0], [28.09, 1.54, 7.89, 5.07, 2.99, 0.0], [39.79, 2.06, 6.5, 6.44, 2.84, 0.18], [51.79, 2.54, 5.11, 7.2, 2.89, 0.28], [65.2, 3.01, 3.99, 7.9, 1.79, 0.35], [81.32, 3.52, 3.09, 8.7, 1.64, 0.18], [99.84, 4.03, 2.48, 9.54, 1.25, 0.0], [119.82, 4.51, 1.75, 10.26, 1.61, 0.0], [146.46, 5.02, 0.89, 10.58, 1.75, 0.0], [189.4, 5.51, 0.41, 10.2, -2.49, 0.08], [217.0, 6.0, 1.89, 10.15, 0.01, 0.0], [240.74, 6.5, 1.18, 10.79, 1.95, 0.0], [280.32, 7.01, 0.23, 10.54, 1.17, 0.0], [319.65, 7.53, 1.67, 10.41, -0.48, 0.03], [344.32, 8.02, 1.07, 11.17, 1.97, 0.0]], "hardest_pull_eV_per_Å": 6.29, "at_a_rise_of_Å": 0.53, "as_GaCl_comes_clear": {"angle_from_the_normal_deg": 23, "kinetic_energy_of_its_sideways_motion_eV": 0.22, "kinetic_energy_of_its_rotation_and_vibration_eV": 0.6, "kinetic_energy_of_the_slab_eV": 2.01, "largest_move_of_an_atom_of_the_slab_Å": 4.9}}, "tests_of_the_method": {"The frozen removal energy in r²SCAN on a shifted 2×2 mesh": {"eV": 12.44, "difference_eV": 0.01, "difference_%": 0.0}}, "structure": {"about": "In Å, with atoms counted from 0.", "cell": [[10.829, 0.0, 0.0], [0.318, 10.751, 0.0], [0.0, 0.0, 27.9]], "symbols": ["O", "O", "Zn", "Zn", "O", "In", "In", "O", "O", "O", "Zn", "O", "O", "In", "Ga", "Ga", "O", "O", "O", "O", "O", "Zn", "O", "In", "In", "O", "O", "O", "O", "In", "O", "In", "Zn", "O", "Ga", "Zn", "In", "O", "Zn", "O", "O", "H", "H", "O", "H", "H", "O", "H", "H", "In", "O", "O", "O", "O", "Ga", "O", "O", "Zn", "O", "O", "Ga", "O", "O", "O", "O", "Ga", "Ga", "In", "Zn", "O", "Zn", "In", "In", "Ga", "O", "O", "O", "O", "Ga", "O", "O", "Zn", "O", "Zn", "O", "O", "O", "O", "O", "Ga", "O", "Ga", "Ga", "H", "H", "H", "Cl", "H", "H", "Cl", "H", "H", "H", "Cl", "Cl", "Cl", "Cl", "Cl", "Cl", "H", "Cl"], "positions": [[8.868, 9.608, 3.05], [4.489, 2.702, 5.114], [3.717, 7.121, 3.902], [6.086, 3.032, 4.03], [6.423, 4.947, 3.963], [3.377, 4.463, 5.578], [2.622, 1.39, 5.402], [1.716, 3.176, 5.243], [3.888, 10.652, 4.162], [0.259, 7.92, 5.051], [0.766, 6.134, 4.088], [2.601, 5.678, 4.016], [10.501, 5.272, 5.447], [7.698, 0.346, 4.124], [4.83, 9.322, 5.173], [9.493, 8.29, 4.071], [5.386, 7.717, 4.442], [3.435, 8.628, 6.243], [8.09, 4.944, 6.619], [6.345, 10.305, 5.376], [8.415, 7.617, 5.45], [1.709, 9.127, 5.236], [9.246, 10.39, 5.787], [6.727, 6.307, 5.645], [10.23, 7.105, 6.838], [7.258, 2.042, 5.269], [2.184, 5.177, 7.183], [3.678, 0.929, 7.12], [9.913, 2.411, 6.734], [0.573, 3.853, 6.89], [4.987, 5.459, 6.582], [7.68, 9.351, 6.783], [4.381, 7.154, 7.381], [0.994, 0.127, 5.881], [10.218, 0.599, 6.681], [8.079, 2.971, 6.749], [5.629, 1.426, 6.6], [6.286, 7.765, 7.385], [2.419, 8.978, 7.968], [6.467, 2.804, 7.964], [10.09, 6.826, 2.95], [9.985, 6.903, 2.0], [9.552, 5.044, 5.396], [6.706, 1.677, 2.732], [6.159, 1.301, 2.038], [6.772, 5.285, 3.134], [2.513, 8.651, 3.381], [1.832, 8.44, 2.737], [3.297, 10.146, 3.561], [2.474, 5.412, 9.289], [0.556, 8.511, 7.913], [3.272, 7.34, 8.906], [10.387, 5.524, 8.181], [7.146, 5.715, 9.196], [10.19, 9.319, 9.053], [8.741, 8.26, 8.372], [6.698, 0.139, 8.025], [5.717, 4.582, 8.25], [2.801, 10.163, 9.364], [1.364, 2.263, 8.439], [2.762, 1.107, 8.743], [9.751, 0.315, 8.505], [4.328, 4.384, 9.595], [3.958, 1.588, 10.156], [8.913, 3.348, 9.341], [8.676, 4.955, 8.449], [7.108, 7.605, 9.204], [7.684, 1.44, 9.257], [3.81, 8.716, 10.259], [-0.282, 11.286, 13.812], [9.628, -0.072, 12.07], [0.364, 2.438, 13.757], [10.776, 2.492, 9.998], [4.916, 3.093, 10.766], [6.345, 7.114, 12.901], [7.968, 7.757, 11.108], [-3.05, 2.533, 13.45], [10.039, 6.402, 12.166], [8.247, 2.998, 11.68], [9.369, 12.127, 10.927], [1.057, 4.323, 10.361], [-6.298, 14.254, 14.45], [10.071, 3.479, 12.187], [-2.582, 14.345, 15.044], [4.382, 3.674, 12.47], [6.594, 2.389, 10.86], [5.767, 8.556, 10.097], [7.589, 4.808, 11.6], [10.071, 9.11, 10.904], [8.1, 6.381, 12.409], [1.188, 4.407, 13.56], [6.374, 8.667, 11.843], [11.266, 4.989, 11.959], [8.864, -2.184, 11.015], [4.066, 4.589, 12.365], [7.305, 5.074, 10.674], [12.123, 1.089, 11.685], [5.759, 6.887, 13.641], [-0.953, 11.247, 14.508], [-0.907, 2.923, 15.954], [-3.778, 1.897, 13.459], [3.95, 0.841, 10.779], [1.909, 4.879, 14.025], [4.281, 9.593, 12.409], [-4.579, 13.722, 15.94], [7.271, -0.557, 12.989], [-6.723, 16.401, 14.86], [-2.135, 16.561, 14.667], [-7.907, 12.648, 14.904], [10.378, 7.243, 11.809], [2.268, 6.717, 11.662]], "held_atoms": [0, 1, 2, 3, 4, 5, 6, 7, 8, 9, 10, 11, 12, 13, 14, 15, 16, 17, 18, 19, 20, 21, 22, 23, 24, 25, 26, 27, 28, 29, 30, 31, 32, 33, 34, 35, 36, 37, 38, 39, 40, 41, 42, 43, 44, 45, 46, 47, 48], "kicked_atoms": [91], "direction_of_the_kick": [0, 0, 1], "moves_of_over_0.2_Å_by_the_end_of_the_trial_at_14.5_eV": {"O 50": [0.04, 0.14, -0.17], "O 58": [0.21, -0.07, -0.01], "O 69": [0.05, -0.2, -0.14], "Zn 70": [0.22, 0.04, -0.25], "In 71": [-0.01, -0.21, 0.18], "Ga 73": [-0.14, 0.09, 0.18], "O 74": [2.23, 1.11, 0.59], "O 77": [0.36, 0.06, -0.24], "Ga 78": [-0.02, 0.14, 0.17], "O 80": [0.31, 0.15, 0.21], "Zn 81": [-0.12, 0.21, 0.2], "O 84": [-0.16, 0.16, 0.17], "O 85": [-0.08, 0.24, 0.15], "O 86": [0.08, 0.26, -0.31], "O 87": [0.31, 0.32, 0.19], "Ga 89": [0.48, 0.47, 0.09], "O 90": [-0.13, -0.09, 0.28], "Ga 91": [-2.59, 0.97, 8.5], "Ga 92": [0.12, -0.09, 0.2], "H 93": [-0.52, -0.04, -0.26], "H 94": [-0.18, 0.15, 0.09], "H 95": [0.15, 0.23, 0.25], "H 97": [2.91, 0.9, 0.71], "H 98": [0.38, -0.61, -0.05], "Cl 99": [0.07, -0.46, 0.06], "H 100": [-0.1, 0.23, -0.05], "H 101": [0.41, -0.11, -0.16], "H 102": [-0.22, -0.1, 0.42], "Cl 103": [-1.3, -0.46, 5.89], "Cl 104": [-0.21, 0.23, 0.07], "Cl 105": [1.58, -1.4, 4.43], "Cl 106": [-0.57, -0.12, 0.68], "Cl 107": [0.01, -0.07, 0.41], "H 109": [0.23, -0.02, -0.48], "Cl 110": [1.3, 0.98, 0.56]}}, "run_times": ["r²SCAN relaxation in VASP (111 atoms): 770 s on 32 vCPUs (AMD EPYC).", "single point in VASP (r²SCAN), 7 runs (107 to 111 atoms): 132 to 1,710 s each on 32 vCPUs (AMD EPYC, Intel Xeon).", "single points of a free atom or molecule in VASP, in several spin states (r²SCAN), 4 runs (1 to 4 atoms): 47 to 367 s each on 16 vCPUs (AMD EPYC).", "a leg of a r²SCAN trajectory in VASP, 24 runs (111 atoms): 1,915 to 5,044 s each on 32 vCPUs (AMD EPYC, Intel Xeon).", "single points in VASP (r²SCAN, r²SCAN+rVV10, PBEsol, RPBE), 2 runs (110 to 111 atoms): 242 to 1,434 s each on 32 vCPUs (AMD EPYC).", "single points of a free atom or molecule in VASP, in several spin states (r²SCAN, r²SCAN+rVV10, PBEsol, RPBE) (1 atoms): 77 s on 16 vCPUs (AMD EPYC).", "r²SCAN single point in VASP, with Bader's charges by critic2 (111 atoms): 139 s on 32 vCPUs (Intel Xeon).", "single points in VASP (r²SCAN, HSE06), 2 runs (110 to 111 atoms): 768 to 3,167 s each on 32 vCPUs (AMD EPYC).", "single points of a free atom or molecule in VASP, in several spin states (r²SCAN, HSE06) (1 atoms): 73 s on 16 vCPUs (AMD EPYC)."]}